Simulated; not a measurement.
{"reaction": "GaMe2Cl + NH3 → GaMeCl(NH2) + CH4", "what": "Exchange of Me in chlorodimethylgallium with NH3, in the gas", "ligands": {"Me": "methyl", "NH2": "amido"}, "about": "Each species is calculated as one uncharged molecule in vacuum, in its lowest form found, whatever its form in a real solid, liquid or vapour. Molecules are chosen to fill series, and some have never been made.", "series": ["Exchange of Me in MMe2Cl with NH3, in the gas", "Exchange of Me in GaMe2Z with NH3, in the gas", "Exchange of Me in GaMe2Cl with a co-reactant, in the gas"], "method": {"program": "The DFT code, in Gaussian basis sets, with all electrons and scalar relativity (X2C).", "structures": "Shapes, conformers and spins were searched with the learned potential OrbMol-v2. The lowest few of each spin were then relaxed in PBE0-D3(BJ), which also gave the harmonic vibrations. That used x2c-TZVPPall on C and H, and the energies' basis on other atoms.", "energies": "Single points on those structures, each with a search for lower electronic states, in x2c-TZVPPall (quadruple zeta from K on) with added diffuse functions, and with no counterpoise correction. Open shells are unrestricted, and so is a singlet where that lowers it. Each species has the spin that is lowest in ωB97M-V, which is the main method. ωB97M(2) is a double hybrid.", "CCSD(T)": "On restricted Hartree–Fock orbitals, in x2c-TZVPPall, plus MP2's change on going to x2c-QZVPPall with added diffuse functions. Hf to Hg instead have cc-pwCVTZ-PP and cc-pwCVQZ-PP, with core potentials. The valence is correlated, with any shells just under it, and the rest is frozen. It isn't extrapolated to a complete basis.", "thermal_terms": "An ideal gas at 1 bar, of rigid rotors with PBE0-D3(BJ)'s unscaled harmonic vibrations. The entropy of modes under about 100 cm⁻¹ is damped by Grimme's formula. Only one conformer counts, so entropies and free energies of floppy molecules are rough. All the methods share these terms, and the spin–orbit shift.", "charges_and_bond_orders": "Intrinsic charges and spin populations come from the DFT code's own form of intrinsic atomic orbitals, and bond orders are Wiberg–Mayer indices in similar orbitals.", "spin_orbit_coupling": "Only degenerate radicals' first-order lowering is counted, from their PBE0 orbitals, or for a free atom from the DFT code's built-in PBE atom."}, "check_against_measurements": "This reaction counts as unchecked, as the check had too few cases like it. On 30 measured exchange enthalpies (nearly all the mean, per ligand, of replacing all of a centre's halides, methyls or hydrides with HF or water), ωB97M-V is off by a mean of 5 kJ/mol (11%), and passes the marks that were set beforehand.", "check_of_the_search": "Of 139 random reactions that were searched again, with 2.5 times the effort and other random starts, 0 of 263 species and 2 of 32 saddles came out over 4 kJ/mol lower. The largest fall in a barrier was 41 kJ/mol (13%). The reaction enthalpies moved by a mean of 0.1 kJ/mol (0.04%). That leaves out 1 whose repeat hadn't ended.", "products_less_reactants": {"enthalpy_at_298_K_kJ_per_mol": {"ωB97M-V": -51.0, "PBE0-D3(BJ)": -48.8, "r²SCAN-D4": -54.0, "ωB97M(2)": -54.1, "CCSD(T)": -54.2}, "agreement": "The 5 values agree on its sign. They span 5 kJ/mol, or 11% of ωB97M-V's.", "its_parts_kJ_per_mol": {"ωB97M-V electronic energy": -50.6, "spin–orbit shift": 0.0, "PBE0-D3(BJ) zero-point energy": 0.2, "heating to 298 K": -0.6}, "PBE0-D3(BJ)_entropy_at_298_K_J_per_mol_K": -7, "ωB97M-V_Gibbs_energy_at_1_bar_kJ_per_mol": {"298 K": -49, "500 K": -48, "700 K": -48}, "D3(BJ)_dispersion's_part_of_PBE0's_value_kJ_per_mol": 0.8}, "barrier": {"path": "One step, in the reactant's spin, in which one molecule of the co-reactant binds to the centre, and passes a hydrogen to the leaving ligand's donor atom. No other mechanism was searched, and one may be faster. Any complex of the two reactants isn't calculated here. Where a Lewis acid meets a base such as NH3 or H2O, the barrier from their complex can be higher by 100 kJ/mol or more.", "search": "It's the lowest found in 16 tries with the learned potential OrbMol-v2, refined in PBE0-D3(BJ). Only the potential's own saddle, which lies close by, was followed downhill to both sides.", "check_against_measurements": "This kind of step is unchecked, as the check had no such case. A check on 9 measured activation energies (of β-hydride elimination from alkyls of B, Al and Ga, and of the decay of SiH4, Si2H6 and GeH4) missed its marks, as only 5 gave a saddle in PBE0. With ωB97M-V added for such saddles, 9 of the same cases give one, and ωB97M-V is off by a mean of 10 kJ/mol (6.3%), and most on Si2H6, whose saddle lies under its products. Its changes between like molecules are 83% off, and too few are clear for a verdict.", "from_the_separate_reactants_to_the_saddle_without_tunnelling": {"enthalpy_at_298_K_kJ_per_mol": {"ωB97M-V": 83.9, "PBE0-D3(BJ)": 70.6, "r²SCAN-D4": 64.1, "ωB97M(2)": 84.8, "CCSD(T)": 84.0}, "agreement": "The 5 values agree on its sign. They span 21 kJ/mol, or 25% of ωB97M-V's.", "its_parts_kJ_per_mol": {"ωB97M-V electronic energy": 93.1, "spin–orbit shift": 0.0, "PBE0-D3(BJ) zero-point energy": -4.2, "heating to 298 K": -5.0}, "PBE0-D3(BJ)_entropy_at_298_K_J_per_mol_K": -148, "ωB97M-V_Gibbs_energy_at_1_bar_kJ_per_mol": {"298 K": 128, "500 K": 158, "700 K": 186}, "D3(BJ)_dispersion's_part_of_PBE0's_value_kJ_per_mol": -9.3}, "saddle_in_PBE0-D3(BJ)": {"imaginary_wavenumber_cm⁻¹": 1520, "breaking": [{"bond": "N–H", "length_Å": 1.354, "order": 0.38}, {"bond": "Ga–C", "length_Å": 2.226, "order": 0.36}], "forming": [{"bond": "C–H", "length_Å": 1.401, "order": 0.4}, {"bond": "Ga–N", "length_Å": 1.962, "order": 0.58}], "moving_hydrogen's_intrinsic_charge_e": 0.29, "centre's_intrinsic_charge_e": 0.94, "atoms_Å": "Ga 0.000 0.000 0.000; C 1.167 -0.443 -1.843; H 0.823 -0.419 -2.880; H 1.578 0.561 -1.672; H 1.993 -1.149 -1.744; C 1.106 -0.095 1.591; H 1.658 -1.034 1.624; H 0.480 -0.023 2.481; H 1.817 0.731 1.605; Cl -1.159 1.770 -0.472; N -1.000 -1.554 -0.658; H 0.049 -1.178 -1.426; H -0.983 -2.429 -0.151; H -1.931 -1.386 -1.015"}}, "rates": {"method": "Transition-state theory for this one path, with no tunnelling or recrossing, for a free precursor molecule in 100 Pa of the co-reactant. It's capped where the step or its reverse would outrun the collisions of hard spheres 5 Å across. Where the two bind by over about 90 kJ/mol, most of the precursor can be held as their complex, and reacts more slowly than this. It's the forward rate alone, in the high-pressure limit, so a small molecule at a reactor's pressure can be far slower, and a surface far faster. The rates aren't checked against measurements, and an error of 10 kJ/mol changes one 8-fold at 300 °C. The methods share their entropies, whose error can be tenfold too, and isn't in the spread.", "200 °C": {"log10_of_the_rate_per_s": {"ωB97M-V": -7.0, "PBE0-D3(BJ)": -5.5, "r²SCAN-D4": -4.8, "ωB97M(2)": -7.1, "CCSD(T)": -7.0}, "spread_across_methods_in_powers_of_ten": 2.3, "in_ωB97M-V": {"set_by": "the saddle", "ΔH_kJ_per_mol": 85, "log10_of_the_prefactor_of_exp(−ΔH/RT)_per_s": 2.4}}, "300 °C": {"log10_of_the_rate_per_s": {"ωB97M-V": -5.3, "PBE0-D3(BJ)": -4.1, "r²SCAN-D4": -3.5, "ωB97M(2)": -5.3, "CCSD(T)": -5.3}, "spread_across_methods_in_powers_of_ten": 1.9, "in_ωB97M-V": {"set_by": "the saddle", "ΔH_kJ_per_mol": 86, "log10_of_the_prefactor_of_exp(−ΔH/RT)_per_s": 2.5}}, "400 °C": {"log10_of_the_rate_per_s": {"ωB97M-V": -4.0, "PBE0-D3(BJ)": -3.0, "r²SCAN-D4": -2.5, "ωB97M(2)": -4.1, "CCSD(T)": -4.0}, "spread_across_methods_in_powers_of_ten": 1.6, "in_ωB97M-V": {"set_by": "the saddle", "ΔH_kJ_per_mol": 87, "log10_of_the_prefactor_of_exp(−ΔH/RT)_per_s": 2.7}}}, "species": [{"species": "GaMe2Cl", "name": "chlorodimethylgallium", "formula": "C2H6ClGa", "spin": "singlet", "starts_relaxed": {"by the learned potential": 16, "by DFT, until clearly higher": 1}, "in_PBE0-D3(BJ)": {"bonds_to_the_centre": [{"ligand": "Me", "count": 2, "distances_Å": {"Ga–C": 1.942}, "bond_order": 0.88, "relaxed_force_constant_N_per_m": 244, "ligand's_intrinsic_charge_e": -0.28}, {"ligand": "Cl", "count": 1, "distances_Å": {"Ga–Cl": 2.169}, "bond_order": 0.94, "relaxed_force_constant_N_per_m": 205, "ligand's_intrinsic_charge_e": -0.37}], "angles_degrees": {"C–Ga–C": [133], "C–Ga–Cl": [113]}, "centre's_charge_e": {"intrinsic": 0.92, "Bader": 1.39}, "dipole_moment_D": 2.95, "highest_filled_level_eV": -7.84, "orbital_gap_eV": 6.94, "zero_point_energy_kJ_per_mol": 191.0, "entropy_at_298_K_J_per_mol_K": 356, "strongest_harmonic_infrared_bands_[cm⁻¹,km/mol]": [[383, 60], [619, 42], [750, 32], [786, 71], [1230, 17]], "atoms_Å": "Ga 0.000 0.000 0.000; C 0.459 -0.712 -1.748; H -0.442 -0.772 -2.360; H 1.148 -0.028 -2.246; H 0.916 -1.699 -1.684; C 0.182 -0.686 1.807; H 0.639 -1.675 1.826; H -0.803 -0.737 2.275; H 0.790 0.001 2.398; Cl -0.910 1.967 -0.086"}}, {"species": "NH3", "name": "ammonia", "formula": "H3N", "smiles": "N", "spin": "singlet"}, {"species": "GaMeCl(NH2)", "name": "amidochloro(methyl)gallium", "formula": "CH5ClGaN", "spin": "singlet", "starts_relaxed": {"by the learned potential": 24, "by DFT, until clearly higher": 1}, "in_PBE0-D3(BJ)": {"bonds_to_the_centre": [{"ligand": "Me", "count": 1, "distances_Å": {"Ga–C": 1.933}, "bond_order": 0.9, "relaxed_force_constant_N_per_m": 253, "ligand's_intrinsic_charge_e": -0.26}, {"ligand": "Cl", "count": 1, "distances_Å": {"Ga–Cl": 2.152}, "bond_order": 0.93, "relaxed_force_constant_N_per_m": 220, "ligand's_intrinsic_charge_e": -0.36}, {"ligand": "NH2", "count": 1, "distances_Å": {"Ga–N": 1.794}, "bond_order": 1.04, "relaxed_force_constant_N_per_m": 397, "ligand's_intrinsic_charge_e": -0.31}], "angles_degrees": {"C–Ga–Cl": [120], "C–Ga–N": [128], "Cl–Ga–N": [112]}, "centre's_charge_e": {"intrinsic": 0.94, "Bader": 1.52}, "dipole_moment_D": 2.94, "highest_filled_level_eV": -7.59, "orbital_gap_eV": 6.92, "zero_point_energy_kJ_per_mol": 164.4, "entropy_at_298_K_J_per_mol_K": 355, "strongest_harmonic_infrared_bands_[cm⁻¹,km/mol]": [[126, 81], [205, 74], [396, 52], [731, 88], [787, 76]], "atoms_Å": "Ga 0.000 0.000 0.000; C -1.157 -1.498 -0.390; H -2.198 -1.178 -0.339; H -0.957 -1.906 -1.380; H -1.008 -2.278 0.356; Cl -0.164 1.012 1.892; N 1.269 0.724 -1.042; H 1.834 1.502 -0.749; H 1.511 0.392 -1.958"}}, {"species": "CH4", "name": "methane", "formula": "CH4", "smiles": "C", "spin": "singlet"}], "run_times": ["search over shapes, conformers and spins, with the learned potential OrbMol-v2, 4 runs (4 to 10 atoms): 11 to 61 s each on 4 vCPUs (AMD EPYC).", "PBE0-D3(BJ) relaxations and vibrations, in the DFT code, 4 runs (4 to 10 atoms): 7 to 117 s each on 4 vCPUs (AMD EPYC).", "single points in four functionals, with PBE0's charges and bond orders, in the DFT code, 5 runs (4 to 14 atoms): 14 to 120 s each on 4 vCPUs (AMD EPYC).", "CCSD(T) in a triple-zeta basis, and MP2 in a quadruple-zeta one, in the DFT code, 2 runs (9 to 10 atoms): 33 to 34 s each on 8 vCPUs (AMD EPYC).", "CCSD(T) in a triple-zeta basis, and MP2 in a quadruple-zeta one, in the DFT code, 2 runs (4 to 5 atoms): 3 to 5 s each on 4 vCPUs (AMD EPYC).", "search for the saddle point, with the learned potential OrbMol-v2 (14 atoms): 119 s on 4 vCPUs (AMD EPYC).", "PBE0-D3(BJ) saddle search and vibrations, in the DFT code (14 atoms): 119 s on 4 vCPUs (AMD EPYC).", "CCSD(T) in a triple-zeta basis, and MP2 in a quadruple-zeta one, in the DFT code (14 atoms): 60 s on 16 vCPUs (AMD EPYC)."]}